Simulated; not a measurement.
{"material": "amorphous Si₀.₆Al₀.₄O₁.₈ on 4H-SiC", "family": "amorphous insulators on GaN and silicon carbide", "design": {"channel": "4H-SiC", "host": "Si", "guest": "Al", "share": 0.4, "nitrogen": 0}, "what": "one cell of amorphous Si₀.₆Al₀.₄O₁.₈", "formula": "Al16O72Si24", "method": "Quenched from the melt with the learned potential PET-MAD, which also gave the vibrations, and relaxed with its cell in r²SCAN (our DFT code). The gap with vibrations is from one snapshot, so its difference from the gap at rest is noisy. A gap is at Γ. It passes over one filled level for every 20 anions, and up to as many empty ones that are spread over fewer than ten atoms. The optical permittivity is from r²SCAN in VASP.", "check_against_measurements": {"summary": "Barriers for holes were compared with 18 photoemission values from three groups, mostly of simple oxides on GaN. A change of insulator within one group's values was 0.63 eV off, against 1.03 eV for predicting no change, but among the metal oxides alone it was hardly better than predicting no change. Barriers for electrons failed the same check (1.6 eV off, no better than no change), and oxynitrides, the interface's own dipole and the other properties are unchecked.", "properties": {"barrier for holes": {"bar": "missed, with an error in a change of 0.63 eV, where 0.5 was allowed and predicting no change gives 1.03", "least_change_taken_as_resolved": "0.65 eV"}}, "failed": {"barrier for electrons": "an error in a change of 1.63 eV, against a bar of 0.50 and 1.60 for predicting no change"}}, "known_limit": "Against 12 measured cases on GaN and SiC, ten of this method's conduction edges were within about 0.8 eV, as often high as low. MgO's was about 3 eV too low, and that of an oxide of Al and Ti 1.5 eV too high. So a change in the barrier for electrons between insulators was no better than predicting none.", "caveats": ["By our own rule, a cell is partly crystallised if its cations' strongest Bragg peak is over half a perfect crystal's. Glassy ones have 0.15 to 0.4 of it, and some lie between.", "The hybrid's gaps of these glasses can miss those of real films by about 2 eV either way. Silica's is 9.9 eV against a measured 8.9 (Afanas'ev and Stesmans, 2000), and MgO's barriers on GaN are 2.3 eV for holes and 0.1 for electrons, against a measured 1.2 and 2.8 (Supardan and colleagues, 2019)."], "quench_ps": 13.8, "partly_crystallised": false, "density_g_cm3": 2.305, "optical_permittivity_zz": 2.22, "gap_ev": {"r2scan": 4.303, "hse06": 5.413, "dielectric_dependent_pbe0": 8.225, "dielectric_dependent_pbe0_with_vibrations": 8.105}, "cations": {"Al": {"anions_around": 4.062, "median_bond_angstrom": 1.756}, "Si": {"anions_around": 4.0, "median_bond_angstrom": 1.62}}, "largest_force_left_ev_angstrom": 0.025, "structure_from_learned_potential": {"lattice_angstrom": [[11.758, 0.0, 0.0], [0.0, 11.758, 0.0], [0.0, 0.0, 11.758]], "sites_fractional": [["O", 0.7604, 0.2823, 0.3193], ["Al", 0.2927, 0.5798, 0.9938], ["Al", 0.6971, 0.7495, 0.0167], ["Al", 0.066, 0.4855, 0.0468], ["Si", 0.5558, 0.9227, 0.011], ["O", 0.2011, 0.1623, 0.132], ["O", 0.3192, 0.1589, 0.3468], ["O", 0.5846, 0.0439, 0.9655], ["Si", 0.8278, 0.8047, 0.6665], ["O", 0.2144, 0.5858, 0.3357], ["O", 0.2732, 0.8604, 0.6325], ["Si", 0.1526, 0.3599, 0.6772], ["Al", 0.519, 0.5849, 0.1406], ["O", 0.2047, 0.5291, 0.0977], ["O", 0.3988, 0.0618, 0.1428], ["O", 0.3162, 0.8759, 0.2389], ["O", 0.5315, 0.8441, 0.3027], ["O", 0.4328, 0.6329, 0.9952], ["O", 0.839, 0.4833, 0.3436], ["Al", 0.6639, 0.1619, 0.0077], ["Si", 0.4041, 0.856, 0.3457], ["Si", 0.5914, 0.6853, 0.6752], ["Al", 0.9807, 0.7514, 0.4527], ["Al", 0.6469, 0.8092, 0.2296], ["O", 0.8297, 0.9393, 0.6254], ["O", 0.197, 0.0086, 0.4739], ["Si", 0.932, 0.2313, 0.59], ["O", 0.2162, 0.9343, 0.051], ["O", 0.4039, 0.2984, 0.1427], ["Al", 0.7227, 0.1664, 0.2452], ["O", 0.0551, 0.9269, 0.6255], ["Si", 0.3956, 0.846, 0.6964], ["O", 0.7373, 0.21, 0.8824], ["O", 0.7021, 0.7664, 0.6974], ["O", 0.7944, 0.1194, 0.107], ["O", 0.7507, 0.6243, 0.9544], ["Si", 0.8704, 0.6428, 0.0166], ["O", 0.9533, 0.1101, 0.5217], ["Si", 0.9275, 0.0818, 0.1317], ["O", 0.2199, 0.5715, 0.8735], ["Si", 0.3356, 0.9447, 0.1224], ["O", 0.0706, 0.8988, 0.8817], ["Si", 0.8354, 0.9443, 0.3206], ["Si", 0.5293, 0.3206, 0.0972], ["O", 0.8587, 0.7915, 0.0076], ["O", 0.3614, 0.1322, 0.5681], ["O", 0.8486, 0.1886, 0.6922], ["O", 0.5325, 0.1948, 0.749], ["Si", 0.7886, 0.3737, 0.415], ["Si", 0.1111, 0.2594, 0.1525], ["O", 0.9083, 0.8098, 0.7828], ["O", 0.1292, 0.7081, 0.7262], ["O", 0.4035, 0.9633, 0.4311], ["O", 0.1882, 0.3141, 0.8022], ["O", 0.6148, 0.2157, 0.1491], ["Si", 0.8543, 0.1562, 0.8269], ["O", 0.251, 0.3651, 0.5849], ["O", 0.3973, 0.5223, 0.443], ["O", 0.6744, 0.3942, 0.7279], ["O", 0.3773, 0.7809, 0.8223], ["O", 0.0506, 0.2747, 0.6375], ["O", 0.6809, 0.4017, 0.4943], ["O", 0.8476, 0.0216, 0.8585], ["O", 0.9878, 0.1983, 0.1707], ["O", 0.6253, 0.6882, 0.1405], ["O", 0.8491, 0.6188, 0.152], ["O", 0.3603, 0.7424, 0.4076], ["Al", 0.1653, 0.4885, 0.2456], ["Si", 0.1765, 0.8915, 0.5403], ["Si", 0.3216, 0.0745, 0.4518], ["O", 0.3084, 0.5779, 0.6655], ["O", 0.1025, 0.4889, 0.6995], ["O", 0.9824, 0.5803, 0.9729], ["O", 0.8991, 0.7327, 0.5756], ["O", 0.9289, 0.9854, 0.2285], ["O", 0.5471, 0.6345, 0.7979], ["Al", 0.0561, 0.8257, 0.7497], ["Si", 0.478, 0.7124, 0.8846], ["Si", 0.9384, 0.9807, 0.5539], ["Si", 0.1251, 0.9961, 0.9712], ["O", 0.0188, 0.5006, 0.1964], ["O", 0.0927, 0.3354, 0.0291], ["O", 0.629, 0.5816, 0.5985], ["O", 0.9939, 0.011, 0.0299], ["O", 0.5816, 0.8038, 0.9265], ["O", 0.1646, 0.1067, 0.9084], ["O", 0.8844, 0.3231, 0.5018], ["O", 0.4904, 0.7692, 0.6306], ["O", 0.4304, 0.8786, 0.0433], ["O", 0.1591, 0.3423, 0.2486], ["Al", 0.4446, 0.108, 0.6827], ["Al", 0.359, 0.4668, 0.5744], ["Al", 0.1048, 0.2424, 0.896], ["Si", 0.3478, 0.613, 0.3573], ["O", 0.7761, 0.8251, 0.2958], ["O", 0.5658, 0.4497, 0.1186], ["O", 0.1214, 0.7895, 0.4724], ["O", 0.9607, 0.2183, 0.8828], ["O", 0.6614, 0.887, 0.0964], ["O", 0.9636, 0.6658, 0.3391], ["Al", 0.9136, 0.9024, 0.9142], ["Al", 0.3333, 0.1807, 0.2018], ["O", 0.5657, 0.2879, 0.9646], ["O", 0.4437, 0.9688, 0.726], ["Al", 0.6181, 0.2894, 0.8146], ["Si", 0.1928, 0.5875, 0.7362], ["Si", 0.6161, 0.4414, 0.6115], ["Si", 0.9122, 0.5669, 0.2635], ["O", 0.7445, 0.0457, 0.3308], ["O", 0.4858, 0.408, 0.6194], ["O", 0.9246, 0.9097, 0.4312], ["O", 0.4103, 0.6084, 0.2322]]}, "structure_after_r2scan": {"lattice_angstrom": [[11.891, -0.114, -0.027], [-0.114, 11.715, 0.307], [-0.027, 0.307, 11.684]], "sites_fractional": [["O", 0.7466, 0.291, 0.3168], ["Al", 0.2935, 0.5702, 0.9997], ["Al", 0.6962, 0.7444, 0.027], ["Al", 0.0605, 0.4876, 0.0541], ["Si", 0.5561, 0.916, 0.013], ["O", 0.196, 0.1689, 0.1277], ["O", 0.3302, 0.1564, 0.3308], ["O", 0.5857, 0.04, 0.9662], ["Si", 0.8318, 0.8044, 0.6645], ["O", 0.2158, 0.5705, 0.3442], ["O", 0.2796, 0.8642, 0.6308], ["Si", 0.1482, 0.3698, 0.6811], ["Al", 0.5182, 0.5751, 0.1448], ["O", 0.201, 0.522, 0.1037], ["O", 0.3909, 0.0621, 0.1234], ["O", 0.3085, 0.8741, 0.2341], ["O", 0.5223, 0.8483, 0.2918], ["O", 0.4341, 0.6238, 0.9969], ["O", 0.8343, 0.4907, 0.3462], ["Al", 0.6636, 0.1592, 0.0059], ["Si", 0.3978, 0.8509, 0.3396], ["Si", 0.5932, 0.6888, 0.6733], ["Al", 0.9874, 0.7579, 0.4542], ["Al", 0.6412, 0.8018, 0.2386], ["O", 0.8357, 0.941, 0.6214], ["O", 0.2034, 0.0228, 0.4779], ["Si", 0.9328, 0.2355, 0.5879], ["O", 0.2142, 0.9307, 0.0419], ["O", 0.4045, 0.2982, 0.1234], ["Al", 0.726, 0.1725, 0.2429], ["O", 0.0598, 0.9291, 0.6244], ["Si", 0.401, 0.8472, 0.6938], ["O", 0.7372, 0.2093, 0.8795], ["O", 0.706, 0.7666, 0.6941], ["O", 0.7935, 0.122, 0.1041], ["O", 0.7477, 0.6222, 0.9651], ["Si", 0.8696, 0.6458, 0.0187], ["O", 0.9618, 0.1171, 0.5236], ["Si", 0.9217, 0.072, 0.1284], ["O", 0.2216, 0.5679, 0.8781], ["Si", 0.3326, 0.9411, 0.1128], ["O", 0.0661, 0.9027, 0.8788], ["Si", 0.8293, 0.9409, 0.325], ["Si", 0.5326, 0.3185, 0.0876], ["O", 0.856, 0.7924, 0.005], ["O", 0.3884, 0.1328, 0.5495], ["O", 0.85, 0.1897, 0.6908], ["O", 0.5471, 0.193, 0.7393], ["Si", 0.7791, 0.3772, 0.4136], ["Si", 0.1019, 0.2542, 0.1606], ["O", 0.91, 0.8077, 0.7825], ["O", 0.1373, 0.7149, 0.7323], ["O", 0.3954, 0.9535, 0.4261], ["O", 0.1744, 0.3285, 0.812], ["O", 0.6142, 0.2119, 0.145], ["Si", 0.8518, 0.1567, 0.8271], ["O", 0.2537, 0.3672, 0.5986], ["O", 0.4024, 0.5153, 0.4507], ["O", 0.6848, 0.4009, 0.7247], ["O", 0.3828, 0.777, 0.8211], ["O", 0.0461, 0.2895, 0.6347], ["O", 0.6741, 0.4075, 0.4924], ["O", 0.843, 0.0203, 0.8569], ["O", 0.9858, 0.1795, 0.182], ["O", 0.6237, 0.6796, 0.1536], ["O", 0.8535, 0.6298, 0.1571], ["O", 0.3613, 0.731, 0.4014], ["Al", 0.1602, 0.4799, 0.2536], ["Si", 0.1811, 0.8999, 0.5416], ["Si", 0.3313, 0.0745, 0.4426], ["O", 0.3131, 0.5822, 0.671], ["O", 0.1051, 0.5013, 0.6923], ["O", 0.9792, 0.584, 0.9765], ["O", 0.9044, 0.7357, 0.5768], ["O", 0.9116, 0.9626, 0.2163], ["O", 0.551, 0.6343, 0.7989], ["Al", 0.0567, 0.8252, 0.7522], ["Si", 0.4816, 0.707, 0.885], ["Si", 0.945, 0.9849, 0.5509], ["Si", 0.1204, 0.9971, 0.9676], ["O", 0.0169, 0.5054, 0.205], ["O", 0.0761, 0.3366, 0.0381], ["O", 0.6266, 0.5895, 0.5936], ["O", 0.9926, 0.0097, 0.0282], ["O", 0.5815, 0.7987, 0.9319], ["O", 0.1584, 0.113, 0.906], ["O", 0.8757, 0.322, 0.4967], ["O", 0.4941, 0.7743, 0.6278], ["O", 0.4297, 0.8733, 0.0441], ["O", 0.1433, 0.3335, 0.2593], ["Al", 0.4623, 0.1076, 0.6711], ["Al", 0.3628, 0.4687, 0.5882], ["Al", 0.0959, 0.247, 0.9055], ["Si", 0.3483, 0.601, 0.3589], ["O", 0.7601, 0.8234, 0.3202], ["O", 0.5705, 0.4455, 0.1157], ["O", 0.1263, 0.8012, 0.4712], ["O", 0.9551, 0.217, 0.888], ["O", 0.6615, 0.8795, 0.1002], ["O", 0.9688, 0.6706, 0.345], ["Al", 0.912, 0.902, 0.9094], ["Al", 0.3329, 0.1784, 0.184], ["O", 0.5694, 0.2892, 0.9563], ["O", 0.4513, 0.969, 0.7231], ["Al", 0.6232, 0.2912, 0.8084], ["Si", 0.1975, 0.5926, 0.7391], ["Si", 0.6175, 0.4482, 0.6114], ["Si", 0.9152, 0.5746, 0.2699], ["O", 0.754, 0.0521, 0.3332], ["O", 0.4895, 0.4129, 0.6362], ["O", 0.93, 0.9169, 0.429], ["O", 0.4067, 0.5927, 0.2318]]}, "run_times": ["r²SCAN and HSE06 on the channel's crystal in our DFT code (8 atoms): 8 s on 16 vCPUs (Intel Xeon).", "melt, quench and vibrations of the glass with PET-MAD, 6 runs (112 atoms): 2,626 to 3,510 s each on 4 vCPUs (AMD EPYC).", "r²SCAN relaxation of the glass in our DFT code, 6 runs (112 atoms): 91 to 248 s each on 16 vCPUs (AMD EPYC, Intel Xeon).", "levels of the glass in our DFT code, once with HSE06 and twice with dielectric-dependent PBE0, 6 runs (112 atoms): 170 to 353 s each on 16 vCPUs (AMD EPYC, Intel Xeon).", "melt and quench of the insulator on the channel with PET-MAD, 10 runs (292 atoms): 767 to 2,076 s each on 16 vCPUs (AMD EPYC, Intel Xeon).", "r²SCAN relaxation of the stack in our DFT code, 10 runs (388 atoms): 152 to 309 s each on 16 vCPUs (AMD EPYC)."]}